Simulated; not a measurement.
{"title": "H₂O breaking the Si–Si back bond of (*GeH)(*Si)₂SiH, on Si₀.₅Ge₀.₅(100)-(2×1), with one H on each dimer atom, at site 6", "sort": "cleavage of a back bond", "process": "chemical etching, by neutral molecules or atoms in a vacuum, with no ions, light or solvent", "equation": "(*GeH)(*Si)₂SiH + H₂O(g) → (*GeH)(*Si)SiH(OH) + *SiH", "notation": "A star marks an atom that is bound to the rest of the solid, a dot a dangling bond, and (g) one molecule or atom in the gas.", "surface": "Si₀.₅Ge₀.₅(100)-(2×1), with one H on each dimer atom.", "molecules": ["H₂O, water"], "series": [{"series": "A molecule breaks one of a surface atom's bonds (the proton's relay: none; the surface: Si₀.₅Ge₀.₅(100)-(2×1), with one H on each dimer atom; the site: 6; the bond: to *Si (a back bond); the atom's end groups: H; the atom's bonds to the solid: 3)", "what_changes": "the etchant", "here": "H₂O"}, {"series": "A molecule breaks one of a surface atom's bonds (the etchant: H₂O; the proton's relay: none; the surface: Si₀.₅Ge₀.₅(100)-(2×1), with one H on each dimer atom; the site: 6; the atom's end groups: H; the atom's bonds to the solid: 3; the kind of bond: one to the solid)", "what_changes": "the bond", "here": "to *Si (a back bond)"}, {"series": "A molecule breaks one of a surface atom's bonds (the etchant: H₂O; the proton's relay: none; the surface: Si₀.₅Ge₀.₅(100)-(2×1), with one H on each dimer atom; the site: 6; the bond: to *Si (a back bond); the atom's bonds to the solid: 3)", "what_changes": "the atom's end groups", "here": "H"}, {"series": "A molecule breaks one of a surface atom's bonds (the etchant: H₂O; the proton's relay: none; the atom's end groups: H; the atom's bonds to the solid: 3; the kind of bond: one to the solid)", "what_changes": "the surface and its site, and where an atom has unlike bonds the one that breaks", "here": "Si₀.₅Ge₀.₅(100)-(2×1), with one H on each dimer atom; site 6; (*GeH)(*Si)₂SiH; bond to *Si (a back bond)"}], "method": {"slab": "The slab was cut from the bulk crystal, with 7 atomic layers and an H-capped back. The lowest 2 layers and their H are held. For this record DFT relaxed all but the 32 held atoms of the slab's 80 (Ge₂₈Si₂₈H₂₄), in a periodic cell of 11.07 by 11.07 Å at 90° (1.22 nm²) that is 25 Å high. The cell's sides and the held atoms' places were set beforehand, with our DFT code, another plane-wave PAW code.", "dft": "Plane-wave PAW DFT in VASP 6.6.1, with a cutoff of 500 eV, a 2×2 mesh of k-points shifted from Γ by 0.5 and 0.5 of a step, Gaussian smearing of 0.01 eV and a dipole correction. Each gas is one molecule in a box, at the same cutoff. The PAW datasets are VASP's Ge_GW, H_GW, O_GW_new and Si, whose projectors are applied in real space on slabs. Structures were converged on r²SCAN+rVV10's own forces, to 0.03 eV/Å unless a doubt says otherwise, by our optimiser, in which a learned potential only chooses the next point. Each energy is then a single point from a fresh start, with its total moment held at a whole number. Where a closed shell on a slab had orbitals that polarise easily, or a narrow gap, a start with opposed moments was tried too, and a triplet if that won, if the gap was narrow or, in r²SCAN+rVV10, if one atom had filled and empty levels close together. A molecule with a small gap was tried at other total moments. Other methods began from r²SCAN+rVV10's moments, and on a slab kept an open shell's total. The lowest state is given, and that search can miss a lower one. The values in HSE06-D3(BJ), rev-vdW-DF2 and RPBE are such single points on r²SCAN+rVV10's structures, and not those methods' own minima or saddles. RPBE has no dispersion term, so can put a state that dispersion binds, as it does a large adsorbed molecule, far too high. Short launches in RPBE start each run, seed its spins, and print the charges of r²SCAN+rVV10's orbitals, which they then hold still. Their energies and forces, of which VASP can warn, aren't used. HSE06's exact exchange is on VASP's coarser grid (PRECFOCK = Fast), which by an estimate puts about 1% of such cases off by 0.02 to 0.05 eV, or over 10% of a small value.", "search": "Paths were searched with the potential PET-MAD (PET-MAD-S 1.6, learned from r²SCAN without spin), with D3(BJ) added. From 2 choices of reacting atoms it relaxed 109 poses with the bonds half made, tried to climb from 15 of them to saddles, and drove the bonds from 10 other starts, and found 25 paths, repeats included. 4 of the lowest paths were then tried in DFT. The record gives one that runs downhill from the gas if there is one, and otherwise the lowest, preferring those without side reactions. Each saddle has a negative curvature in DFT, and was followed down on both sides. A lower path, or another reaction altogether, may exist. Any barrier between the gas and the path's start wasn't searched for in DFT. Beside those counts, a second search from 33 new starts, with another learned potential, offered DFT two further paths. The path that is given came from it. The lowest product was also sought by a second search, from new starts.", "clusters": "A value “on a cluster” is the slab's in HSE06-D3(BJ), plus the named method's less HSE06-D3(BJ)'s on H18Ge2OSi7, which is cut from each structure around the reacting atoms, with H on its 12 cut bonds. A gas is its own cluster. Those runs are PySCF's, all-electron and scalar-relativistic (X2C), with density fitting and no counterpoise correction. The functionals are in x2c-TZVPPall with added diffuse functions, and the VV10 and rVV10 terms are evaluated on densities that were converged without them. Whatever the cluster leaves out, such as most of a molecule's binding by dispersion, stays the hybrid's. As a test of the cut, the change from r²SCAN+rVV10 to HSE06-D3(BJ) in the barrier differs by 0.04 eV between cluster and slab, or 2% of that value. In six steps of deposition, ωB97M-V's values on a cluster lay a mean 0.07 eV (6%) from its values on the whole slab in our DFT code, mostly binding more, and 0.19 eV (25%) for one adsorption.", "zero_point_terms": "They are harmonic, from the vibrations of 13 atoms at and around the reacting bonds, with all the others held. DFT's are from central differences of 0.03 Å, which soften the turning of an X–H, so that a free H₂'s or HF's reads up to about 200i cm⁻¹. "}, "known_errors": ["Where 17 saddles from the same search were set against experiments, mostly for small molecules on silicon and metals, r²SCAN+rVV10's energy from the gas was off by 0.38 eV on average (70% of their mean size), and too low in 16. Against seven measured activation energies of eliminations from silanes, halodisilanes and germanes in the gas, r²SCAN+rVV10 with zero-point terms was off by 0.18 eV on average (8%), and missed our mark on the changes between like reactions (0.28 eV off, or about 100% of their mean size). On those molecules ωB97M-V (7%) and CCSD(T) (5%) met our marks. The highest step of one atom's removal didn't predict the measured activation energies of eight whole etches of Si and SiO₂, and missed our mark. Three of those, all by halogens or their atoms, had a stage for which no path to a stable product was found, and the other five were off by 0.8 eV on average (about 80%). These checks, and any counts of repeated searches, are from calculations in our DFT code, another code. The quickest 26 of 28 steps that were searched afresh in both codes had the same sort of outcome, though in one a search found only a part of the path. Their r²SCAN+rVV10 barriers and other energies differed by a mean 0.018 eV (under 2%), and by at most 0.05 eV but for two reaction energies (0.13 and 0.28 eV), whose searches probably found different products. The other 2 weren't compared.", "In a random 44 steps with a whole barrier, a harder search from another seed moved that by a mean 0.04 eV (3%), and lowered no highest saddle by over 0.05 eV, but in two it found only a barrier 0.3 or 0.5 eV (5 or 48%) higher. Of eight with a partial or stray path, it lowered one by 1.05 eV (75% of those barriers' mean). Of 11 with no barrier, it gave a saddle in one. ", "Energies are electronic ones, extrapolated to no smearing, with no zero-point, thermal or entropy terms and no spin–orbit coupling. They hold for this slab and coverage, and the slab's size wasn't varied for this case."], "doubts": ["The alloy is one random arrangement, with each layer half Ge and every dimer Si–Ge, whereas Ge gathers at a real face."], "reacting_bonds": {"mechanism_searched": "The reacting Si atom gains OH, and the Si atom from which it parts gains H.", "site_and_mechanism": "directly", "bonds_to_form": ["Si55–O81", "Si48–H82"], "bonds_to_break": ["O81–H82", "Si55–Si48"]}, "outcome": "One saddle was found on the path.", "values": [{"quantity": "barrier", "definition": "The energy of the saddle less that of the path's start.", "eV": {"r²SCAN+rVV10": 1.53, "HSE06-D3(BJ)": 1.54, "rev-vdW-DF2": 1.45, "RPBE": 1.57, "ωB97M-V on a cluster": 1.63}, "agreement": "The slab's 3 methods with dispersion span 0.09 eV, or 6% of r²SCAN+rVV10's value.", "zero_point_term_to_add_eV": {"r²SCAN+rVV10": -0.05}}, {"quantity": "saddle's energy from the gas", "definition": "The energy of the saddle less that of the reactants apart. It's negative where the saddle lies below the gas's level.", "eV": {"r²SCAN+rVV10": 1.28, "HSE06-D3(BJ)": 1.32, "rev-vdW-DF2": 1.23, "RPBE": 1.68, "ωB97M-V on a cluster": 1.39}, "agreement": "The slab's 3 methods with dispersion agree on the sign, and span 0.09 eV, or 7% of r²SCAN+rVV10's value. RPBE, without dispersion, has the same sign as r²SCAN+rVV10.", "zero_point_term_to_add_eV": {"r²SCAN+rVV10": 0.0}}, {"quantity": "reverse barrier", "definition": "The energy of the saddle less that of the path's end.", "eV": {"r²SCAN+rVV10": 1.46, "HSE06-D3(BJ)": 1.36, "rev-vdW-DF2": 1.36, "RPBE": 1.41, "ωB97M-V on a cluster": 1.61}, "agreement": "The slab's 3 methods with dispersion span 0.10 eV, or 7% of r²SCAN+rVV10's value.", "zero_point_term_to_add_eV": {"r²SCAN+rVV10": -0.01}}, {"quantity": "largest rise", "definition": "Each method's own largest rise from one state to a later one, between the reactants and the products, among the states that it calculated. In r²SCAN+rVV10 it's from the path's start to the saddle.", "eV": {"r²SCAN+rVV10": 1.53, "HSE06-D3(BJ)": 1.54, "rev-vdW-DF2": 1.45, "RPBE": 1.68, "ωB97M-V on a cluster": 1.63}, "agreement": "The slab's 3 methods with dispersion span 0.09 eV, or 6% of r²SCAN+rVV10's value.", "zero_point_term_to_add_eV": {"r²SCAN+rVV10": -0.05}}, {"quantity": "adsorption energy", "definition": "The energy of the path's start less that of the reactants apart. It's negative where the gas binds, before it reacts. Only places near the reacting sites were searched.", "eV": {"r²SCAN+rVV10": -0.25, "HSE06-D3(BJ)": -0.22, "rev-vdW-DF2": -0.22, "RPBE": 0.11, "ωB97M-V on a cluster": -0.24}, "agreement": "The slab's 3 methods with dispersion agree on the sign, and span 0.03 eV, or 12% of r²SCAN+rVV10's value. RPBE, without dispersion, has the opposite sign to r²SCAN+rVV10.", "zero_point_term_to_add_eV": {"r²SCAN+rVV10": 0.04}}, {"quantity": "reaction energy", "definition": "The energy of the path's end less that of the reactants apart. It's negative where the step releases energy. The product is the minimum in which this path ends, and may not be the lowest.", "eV": {"r²SCAN+rVV10": -0.18, "HSE06-D3(BJ)": -0.03, "rev-vdW-DF2": -0.12, "RPBE": 0.27, "ωB97M-V on a cluster": -0.22}, "agreement": "The slab's 3 methods with dispersion agree on the sign, and span 0.15 eV, or 83% of r²SCAN+rVV10's value. RPBE, without dispersion, has the opposite sign to r²SCAN+rVV10.", "zero_point_term_to_add_eV": {"r²SCAN+rVV10": 0.01}}, {"quantity": "reaction energy to the lowest product found"}], "rate_constants": {"about": "log₁₀ of rates in s⁻¹ over one saddle at one site, by harmonic transition-state theory. Each takes its method's energies, and r²SCAN+rVV10's quantum vibrations of the atoms that the zero-point terms cover, with those under 50 cm⁻¹ raised to that. The spread is that of the methods with dispersion. It isn't the whole error, since tunnelling, other paths, anharmonic motion and the other atoms' entropy are left out. None is given where a barrier is too low for the theory, or from a molecule that the method binds by under 3kT. They haven't been checked against measurements, and aren't rates of growth or etching.", "tables": [{"of": "From the gas over the saddle. It's for a free site and an ideal gas at 1 Torr, and holds while adsorbed molecules mostly desorb again. None is given where they would mostly fill the site.", "rates": [{"celsius": 25, "log10_per_second": {"r²SCAN+rVV10": -19.0, "HSE06-D3(BJ)": -19.7, "rev-vdW-DF2": -18.1, "RPBE": -25.6, "ωB97M-V on a cluster": -20.9}, "spread_in_decades": 2.8}, {"celsius": 250, "log10_per_second": {"r²SCAN+rVV10": -9.9, "HSE06-D3(BJ)": -10.2, "rev-vdW-DF2": -9.4, "RPBE": -13.6, "ωB97M-V on a cluster": -10.9}, "spread_in_decades": 1.5}, {"celsius": 600, "log10_per_second": {"r²SCAN+rVV10": -4.9, "HSE06-D3(BJ)": -5.1, "rev-vdW-DF2": -4.6, "RPBE": -7.1, "ωB97M-V on a cluster": -5.5}, "spread_in_decades": 0.9}]}, {"of": "From the path's start over the saddle. The molecule can desorb instead, so this doesn't rank gases by how readily they react.", "rates": [{"celsius": 25, "log10_per_second": {"r²SCAN+rVV10": -13.9, "HSE06-D3(BJ)": -14.1, "rev-vdW-DF2": -12.6, "RPBE": null, "ωB97M-V on a cluster": -15.6}, "spread_in_decades": 3.0}, {"celsius": 250, "log10_per_second": {"r²SCAN+rVV10": -3.4, "HSE06-D3(BJ)": -3.6, "rev-vdW-DF2": -2.7, "RPBE": null, "ωB97M-V on a cluster": -4.4}, "spread_in_decades": 1.7}]}, {"of": "Backwards from the path's end over the saddle.", "rates": [{"celsius": 25, "log10_per_second": {"r²SCAN+rVV10": -12.0, "HSE06-D3(BJ)": -10.3, "rev-vdW-DF2": -10.3, "RPBE": -11.2, "ωB97M-V on a cluster": -14.5}, "spread_in_decades": 4.2}, {"celsius": 250, "log10_per_second": {"r²SCAN+rVV10": -1.5, "HSE06-D3(BJ)": -0.4, "rev-vdW-DF2": -0.4, "RPBE": -1.0, "ωB97M-V on a cluster": -2.9}, "spread_in_decades": 2.5}, {"celsius": 600, "log10_per_second": {"r²SCAN+rVV10": 4.2, "HSE06-D3(BJ)": 4.8, "rev-vdW-DF2": 4.8, "RPBE": 4.4, "ωB97M-V on a cluster": 3.3}, "spread_in_decades": 1.5}]}]}, "states": {"about": "All of these are r²SCAN+rVV10's, unless a key names another method. An atom's number is its place in the cell, and a bonded neighbour is any atom within about 1.3 times the sum of the covalent radii, which at a saddle can be a mere contact. Energies count from the surface before the step, with any arriving gas far away. An imaginary wavenumber is from DFT's curvature along a direction that the optimiser's model gave, so its size is roughly a lower limit. Stiff vibrations are the harmonic ones above 1300 cm⁻¹, of the atoms around the reacting bonds alone. A slab's gap and edges are those of the whole thin slab at its k-points, surface states and underside included, so they aren't the material's own. Those points omit Γ, so they can overstate even the slab's gap, and serve only to compare states. Where a molecule has no bound empty level, its LUMO is a state of its box. The dipole is the whole cell's, and is positive where its positive end is on top. Bader's charges are left out where their basins were doubtful, and on a slab with covalent bonds between like atoms, where their signs can mislead. Hirshfeld's are on another scale, and are usually several times smaller. ", "in_order": [{"state": "the surface before the step", "is": "a minimum", "lengths_Å": {"Si55–Si48": 2.36}, "stiff_vibrations_per_cm": [2081, 2084, 2155], "bonded_neighbours_Å": {"Si48": "Si35 2.35, Si55 2.36, Si40 2.40, Ge56 2.41", "Si55": "H79 1.49, Si47 2.35, Si48 2.36, Ge54 2.46"}, "hirshfeld_charges_e": {"Si48": 0.0, "Si55": 0.07}, "gap_eV": {"r²SCAN+rVV10": 1.68, "HSE06-D3(BJ)": 2.07}, "band_edges_from_the_vacuum_eV": {"r²SCAN+rVV10": {"highest_filled": -5.06, "lowest_empty": -3.38}, "HSE06-D3(BJ)": {"highest_filled": -5.27, "lowest_empty": -3.2}}, "dipole_e_Å": 0.01}, {"state": "the arriving gas", "is": "a molecule of H₂O", "lengths_Å": {"O81–H82": 0.96}, "stiff_vibrations_per_cm": [1629, 3778, 3882], "bonded_neighbours_Å": {"O81": "H82 0.96, H83 0.96", "H82": "O81 0.96"}, "hirshfeld_charges_e": {"O81": -0.31, "H82": 0.15}, "homo_lumo_gap_eV": {"r²SCAN+rVV10": 7.19, "HSE06-D3(BJ)": 7.95}}, {"state": "the path's start", "is": "a minimum", "energy_eV": -0.25, "lengths_Å": {"Si55–O81": 3.53, "Si48–H82": 4.0, "O81–H82": 0.97, "Si55–Si48": 2.36}, "stiff_vibrations_per_cm": [1619, 2079, 2113, 2162, 3719, 3824], "bonded_neighbours_Å": {"Si48": "Si55 2.36, Si35 2.36, Si40 2.40, Ge56 2.40", "Si55": "H79 1.49, Si47 2.35, Si48 2.36, Ge54 2.46", "O81": "H83 0.96, H82 0.97", "H82": "O81 0.97"}, "hirshfeld_charges_e": {"Si48": 0.01, "Si55": 0.07, "O81": -0.27, "H82": 0.13}, "gap_eV": {"r²SCAN+rVV10": 1.68, "HSE06-D3(BJ)": 2.07}, "dipole_e_Å": 0.07}, {"state": "the saddle", "is": "a saddle", "energy_eV": 1.28, "lengths_Å": {"Si55–O81": 1.84, "Si48–H82": 2.01, "O81–H82": 1.08, "Si55–Si48": 3.07}, "angles_deg": {"H82–O81–Si55": 94, "Si48–Si55–O81": 69, "O81–H82–Si48": 147, "Si55–Si48–H82": 46}, "imaginary_wavenumber_per_cm": 293, "stiff_vibrations_per_cm": [2021, 2062, 2069, 2081, 3629], "bonded_neighbours_Å": {"Si48": "Si35 2.35, Si40 2.38, Ge56 2.41", "Si55": "H79 1.51, O81 1.84, Si47 2.34, Ge54 2.43", "O81": "H83 0.97, H82 1.08, Si55 1.84", "H82": "O81 1.08"}, "hirshfeld_charges_e": {"Si48": -0.07, "Si55": 0.17, "O81": -0.14, "H82": 0.08}, "gap_eV": {"r²SCAN+rVV10": 1.55, "HSE06-D3(BJ)": 1.94}, "dipole_e_Å": 0.22}, {"state": "the path's end", "is": "a minimum", "energy_eV": -0.18, "lengths_Å": {"Si55–O81": 1.66, "Si48–H82": 1.49, "O81–H82": 2.3, "Si55–Si48": 3.61}, "stiff_vibrations_per_cm": [2059, 2097, 2102, 2163, 3830], "bonded_neighbours_Å": {"Si48": "H82 1.49, Si35 2.34, Si40 2.36, Ge56 2.39", "Si55": "H79 1.50, O81 1.66, Si47 2.40, Ge54 2.44", "O81": "H83 0.96, Si55 1.66", "H82": "Si48 1.49"}, "hirshfeld_charges_e": {"Si48": 0.06, "Si55": 0.23, "O81": -0.28, "H82": -0.08}, "gap_eV": {"r²SCAN+rVV10": 1.75, "HSE06-D3(BJ)": 2.15}, "dipole_e_Å": 0.17}]}, "structures": {"about": "Positions in Å of the reacting groups and the atoms that hold them, with the vacuum along +z. The minima and saddles are r²SCAN+rVV10's. The slab is periodic in its plane, so two bonded atoms may be printed a cell apart.", "the path's start": "Si35 2.76 0.00 12.38; Si40 0.04 2.76 12.60; Si47 -1.28 -1.45 13.92; Si48 1.46 1.29 13.87; Ge54 2.27 -2.19 15.14; Si55 0.51 -0.48 15.09; Ge56 3.27 2.17 15.18; H79 0.15 -0.11 16.49; O81 0.09 2.70 16.57; H82 -0.05 3.65 16.73; H83 -0.75 2.30 16.82", "the saddle": "Si35 2.70 -0.01 12.42; Si40 0.08 2.78 12.56; Si47 -1.31 -1.52 13.94; Si48 1.37 1.28 13.88; Ge54 2.38 -2.32 15.19; Si55 0.33 -1.07 15.56; Ge56 3.23 2.19 15.11; H79 -0.16 -1.80 16.78; O81 0.19 0.52 16.49; H82 0.41 1.13 15.63; H83 -0.67 0.69 16.90", "the path's end": "Si35 2.76 -0.02 12.36; Si40 0.04 2.84 12.50; Si47 -1.28 -1.52 14.07; Si48 1.48 1.41 13.70; Ge54 2.36 -2.36 15.21; Si55 0.29 -1.23 15.85; Ge56 3.22 2.17 15.16; H79 -0.19 -2.21 16.88; O81 0.41 0.21 16.67; H82 0.50 0.52 14.39; H83 0.21 0.14 17.61"}, "run_times": ["search for the step's paths with the learned potential PET-MAD and D3(BJ) (83 atoms): 726 s on 16 vCPUs (AMD EPYC).", "starts for a second search with the learned potential PET-MAD and D3(BJ) (83 atoms): 240 s on 8 vCPUs (AMD EPYC).", "searches for saddles and their ends with a learned potential, and not DFT (83 atoms): 24 s on one shared H100.", "single points on a second search's paths with the learned potential PET-MAD and D3(BJ) (83 atoms): 29 s on 4 vCPUs (AMD EPYC).", "search for the lowest product with the learned potential PET-MAD and D3(BJ) (83 atoms): 162 s on 16 vCPUs (Intel Xeon).", "first guesses at the step's saddles with the learned potential PET-MAD and D3(BJ) (83 atoms): 177 s on 16 vCPUs (Intel Xeon).", "relaxations with a learned potential, and not DFT (83 atoms): 32 s on one shared H100.", "checks of the proposed structures with the learned potential PET-MAD and D3(BJ) (83 atoms): 25 s on 8 vCPUs (AMD EPYC).", "single points of a molecule or a capped cluster in HSE06-D3(BJ), ωB97M-V, r²SCAN+rVV10, in a triple-zeta basis, in PySCF, 4 runs (25 to 28 atoms): 220 to 427 s each on 16 vCPUs (AMD EPYC).", "single points of a molecule or a capped cluster in HSE06-D3(BJ), ωB97M-V, r²SCAN+rVV10, in a triple-zeta basis, in PySCF (3 atoms): 12 s on 8 vCPUs (AMD EPYC)."]}